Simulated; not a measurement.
{"formula": "SrCa3Pd8", "space_group": "R3m", "property": "electric field gradients and quadrupole couplings", "method": {"name": "r²SCAN", "program": "our DFT code", "known_error": "In our tests on 74 crystals, 83 quadrupole couplings of various elements lay typically 10% from the measured ones, and within 25% four times in five, though small ones can be far off."}, "notes": ["The gradients are for atoms at rest. Vzz is the tensor's principal value of largest size. A coupling is the size of eQVzz/h, for the isotope's tabulated quadrupole moment Q (Stone, IAEA, INDC(NDS)-0833, 2021). A site's number counts its element's sites in the structure's order."], "caution": "Some of these results are doubtful; see the notes after them.", "structure": {"cell": {"a": 5.457, "c": 26.739}, "sites": [["Sr", "3a", 0, 0, 0], ["Ca", "3a", 0, 0, 0.1259], ["Ca", "3a", 0, 0, 0.499], ["Ca", "3a", 0, 0, 0.623], ["Pd", "3a", 0, 0, 0.3119], ["Pd", "3a", 0, 0, 0.8122], ["Pd", "9b", 0.1664, 0.8336, 0.3966], ["Pd", "9b", 0.1673, 0.8327, 0.8944]], "relaxed_in": "r²SCAN", "starting_structure": "a calculated one from the Alexandria database"}, "values": {"sites": {"Sr": {"Vzz_1e21_V_per_m2": 0.19, "asymmetry": 0.0, "isotope": "87Sr", "quadrupole_coupling_size_MHz": 1.42, "highest_NQR_line_MHz": 0.237}, "Ca1": {"Vzz_1e21_V_per_m2": 0.17, "asymmetry": 0.0, "Vzz_axis": "along c (towards a neighbouring Sr)", "isotope": "43Ca", "quadrupole_coupling_size_MHz": 0.165, "highest_NQR_line_MHz": 0.035}, "Ca2": {"Vzz_1e21_V_per_m2": -0.14, "asymmetry": 0.0, "Vzz_axis": "along c (towards a neighbouring Ca)", "isotope": "43Ca", "quadrupole_coupling_size_MHz": 0.134, "highest_NQR_line_MHz": 0.029}, "Ca3": {"Vzz_1e21_V_per_m2": -0.08, "asymmetry": 0.0, "Vzz_axis": "along c (towards a neighbouring Ca)", "isotope": "43Ca", "quadrupole_coupling_size_MHz": 0.083, "highest_NQR_line_MHz": 0.018}, "Pd1": {"Vzz_1e21_V_per_m2": -11.5, "asymmetry": 0.0, "isotope": "105Pd", "quadrupole_coupling_size_MHz": 183, "highest_NQR_line_MHz": 54.9}, "Pd2": {"Vzz_1e21_V_per_m2": -9.87, "asymmetry": 0.0, "isotope": "105Pd", "quadrupole_coupling_size_MHz": 157, "highest_NQR_line_MHz": 47.2}, "Pd3": {"Vzz_1e21_V_per_m2": -10.8, "asymmetry": 0.09, "isotope": "105Pd", "quadrupole_coupling_size_MHz": 172, "highest_NQR_line_MHz": 51.5}, "Pd4": {"Vzz_1e21_V_per_m2": -10.6, "asymmetry": 0.1, "isotope": "105Pd", "quadrupole_coupling_size_MHz": 169, "highest_NQR_line_MHz": 50.7}}}, "ground_state": {"method": "r²SCAN", "program": "our DFT code", "energy_above_hull_meV_per_atom": 5, "magnetic_order": "none"}, "notes_on_the_results": {"notes": ["The gradient at Pd1, Pd2, Pd3 and Pd4 is what is left of large parts that cancel. In our repeats of gradients over 0.3 × 10²¹ V/m² that passed our other checks, our DFT code's and VASP's sizes differed by over a quarter at 3 of 36 sites of Pd and 12 of 55 of Pt.", "At Sr, Pd1, Pd2, Pd3 and Pd4, a coarser mesh of k-points may change the gradient by up to a quarter, or by 0.04 × 10²¹ V/m² where it is small."]}, "run_times": {"this_property": ["Our DFT code, r²SCAN single point with electric field gradients (12 atoms, 864 k-points): 25 s on 16 vCPUs (AMD EPYC).", "Our DFT code, r²SCAN single point with electric field gradients (12 atoms, 500 k-points): 53 s on 4 vCPUs (AMD EPYC).", "Together these used 10 vCPU-minutes."]}}